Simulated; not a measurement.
{"formula": "CaZrO3", "space_group": "R-3", "property": "refractive index and optical absorption", "method": {"name": "r²SCAN by independent particles, moved to HSE06's gap, without excitons, local fields, phonons or spin–orbit coupling", "program": "dft", "known_error": "In our tests on 54 crystals with direct gaps over 1.2 eV, it missed the refractive index measured below the gap by 3% on average, while Abbe numbers were about a quarter too high, and absorption near the edge was often only half the measured."}, "notes": ["The onsets share the error of HSE06's gap. In our tests on 19 crystals other than halides to which it gave over 6 eV, HSE06 missed the measured gap, mostly an edge of absorption, by 0.65 eV on average, and was usually too narrow.", "Coordinates of k are in the reciprocal axes of the conventional cell.", "The remaining notes are on the crystal's structure and ground state.", "The gap in r²SCAN is typically 20 to 30% too narrow, by our tests."], "structure": {"cell": {"a": 5.58, "c": 15.2}, "sites": [["Ca", "6c", 0, 0, 0.1387], ["Zr", "6c", 0, 0, 0.3514], ["O", "18f", 0.0214, 0.3903, 0.923]], "relaxed_in": "r²SCAN", "starting_structure": "a calculated one from the Open Quantum Materials Database"}, "values": {"refractive_index_at_long_wavelengths": 1.91, "electronic_permittivity": 3.65, "refractive_index_at_589_nm": 1.94, "refractive_index_at_589_nm_by_polarisation": {"across c": 1.97, "along c": 1.89}, "birefringence_at_long_wavelengths": 0.073, "birefringence_at_589_nm": 0.078, "abbe_number": 44, "onset_of_direct_absorption_at_1_per_μm_eV": 6.56, "onset_above_band_gap_eV": 0.03, "onset_of_direct_absorption_at_10_per_μm_eV": 6.66, "direct_absorption_at_589_nm_per_μm": 0, "efficiency_of_an_ideal_solar_cell_0.5_μm_thick_by_direct_absorption_percent": 0.0}, "measured": ["Measured on CaZrO3 (orthorhombic perovskite, Pnma): refractive index 2.06 (at 589 nm, greatest principal value).", "Measured on CaZrO3 (orthorhombic perovskite, Pnma): refractive index 2.05 (at 589 nm, least principal value)."], "ground_state": {"method": "r²SCAN", "program": "dft", "energy_above_hull_meV_per_atom": 17, "magnetic_order": "none"}, "notes_on_the_results": {"notes": ["Every transition is moved up by 1.13 eV, which makes the least direct gap 6.56 eV, as in HSE06. The band gap in HSE06 is 6.53 eV, and without phonons nothing is absorbed between the two.", "The transition across r²SCAN's least direct gap, at a point near k = (0.17, 0.39, 0.11), is weak: its Kane energy 2|p|²/m is 0.31 eV, as a mean over polarisations (0.43 across c and 0.07 along c). The first transition at that point whose mean Kane energy is 1 eV or more lies 1.93 eV higher.", "Up to 14 eV, the mean ε₂, smoothed, has peaks of 5.3 at 7.7 eV, 5.8 at 9.2 eV and 5.2 at 11.9 eV.", "The remaining notes are on the crystal's structure and ground state.", "The crystal lies 17 meV per atom above another structure of this formula, a measured one (COD 1532747) in space group Pnma."]}, "run_times": {"this_property": ["HSE06 single point with band energies (10 atoms, 50 k-points, bands at 5 k-points): 10 s on 16 vCPUs (AMD EPYC).", "r²SCAN single point with independent-particle optics, 2 runs (10 atoms, 5×5×5 k-mesh): 7 s (1 k-point for the optics, 40 empty bands) and 3.0 min (51 empty bands) on 4 vCPUs (AMD EPYC).", "Together these used 15 vCPU-minutes."]}}